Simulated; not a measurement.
{"formula": "LiHfRhSn", "space_group": "F-43m", "property": "effective masses", "method": {"name": "r²SCAN without spin–orbit coupling or phonons, as the bare bands' conductivity masses, averaged over each edge's carriers at 300 K", "program": "The DFT code and BoltzTraP2 26.3.1", "known_error": "We have no test on the edges of a gap that may lie between d levels, whose masses depend strongly on the functional."}, "notes": ["The distance to the next band is the least at one k-point, among the states within 0.1 eV of the edge.", "Spin–orbit coupling on its heavy atoms can change the masses markedly.", "Coordinates of k are in the reciprocal axes of the conventional cell.", "The remaining notes are on the crystal's structure and ground state.", "In an intermetallic compound, boride, carbide or silicide of a transition metal, the gap in r²SCAN can be too wide as well as too narrow."], "caution": "Some of these results are doubtful; see the notes after them.", "values": {"electron_mass_mₑ": 1.9, "electron_density_of_states_mass_mₑ": 5.5, "effective_density_of_conduction_states_at_300_K_per_cm3": 3.3e+20, "conduction_bottom_at": "X", "distance_to_the_next_conduction_band_eV": 0.59, "hole_mass_mₑ": 0.65, "hole_density_of_states_mass_mₑ": 4.0, "effective_density_of_valence_states_at_300_K_per_cm3": 2e+20, "valence_top_at": "near k = (0.28, 0.28, 0)", "distance_to_the_next_valence_band_eV": 0.31}, "structure": {"cell": {"a": 6.407}, "sites": [["Li", "4a", 0, 0, 0], ["Hf", "4c", 0.25, 0.25, 0.25], ["Rh", "4b", 0.5, 0.5, 0.5], ["Sn", "4d", 0.75, 0.75, 0.75]], "relaxed_in": "r²SCAN", "starting_structure": "a calculated one from the Alexandria database"}, "ground_state": {"method": "r²SCAN", "program": "dft", "energy_above_hull_meV_per_atom": 0, "magnetic_order": "none"}, "notes_on_the_results": {"notes": ["The interpolation failed our checks on a uniform k-mesh of 729 points, so these masses are from one of 2,197, with any finer points near the band edges.", "A check of the slopes at some points suggests that the interpolation makes the electrons about 8% too light."]}, "run_times": {"this_property": ["r²SCAN single point with band energies, 14 runs (4 atoms, 5×5×5 k-mesh): from 3 s (bands at 2 k-points) to 36 s (bands at 320 k-points) on 4 vCPUs (Intel Xeon), summing to 3.4 min.", "BoltzTraP2, band interpolation and Boltzmann transport (4 atoms, 4 bands, 675 irreducible k-points): 49 s on 4 vCPUs (AMD EPYC).", "BoltzTraP2, band interpolation and Boltzmann transport (4 atoms, 4 bands, 1,775 irreducible k-points): 4.1 min on 32 vCPUs (AMD EPYC).", "Together these used 2.5 vCPU-hours."]}}